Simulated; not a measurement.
{"fragment": "CH3C(O)2CHC(CH3)O", "formula": "C5H7O3", "face": "Ir(100)", "about": "Part of a network of reactions for the thermal atomic layer deposition of Ir on itself. The slab was cut from the crystal at rev-vdW-DF2's lattice (a = 3.859 Å), and is 7.7 Å thick, with its lowest 60% of atoms held. In rev-vdW-DF2 its surface energy is 22% above that of the lowest face that was tried, (111). In rev-vdW-DF2's tests of this slab with Cl, CO and an adatom, a finer k-mesh than the energies' moved an energy of adsorption by up to 0.009 eV (0.5%), a wider cell (where the site was the same) by 0.02 eV (0.9%), and more held layers by 0.06 eV (3.3%), where the percentages are of those energies' mean size. This face is as it was cut. A real clean Ir(100) takes on a denser, nearly hexagonal top layer, which many adsorbates undo, and which wasn't calculated.", "method": "Plane-wave PAW DFT. rev-vdW-DF2 made the structures and vibrations, from starts that learned potentials proposed, and r²SCAN+rVV10, optB88-vdW and RPBE are single points on those structures. optB88-vdW is close kin to rev-vdW-DF2, so their agreement shows little, and RPBE has no dispersion, so it binds large fragments too weakly. A star marks what is adsorbed. Each fragment is alone in its cell on a clean face, where a film that grows is crowded and rough. Energies are electronic, with no zero-point energy unless they say so. The slab is Ir80, with its lowest 48 atoms held, in a cell of 1.19 nm² by 25 Å, with a dipole correction. Its k-mesh is 2×2 shifted for structures and 3×3 shifted for energies, which are extrapolated from a Gaussian smearing of 0.2 eV. Each energy had a search for lower electronic states. rev-vdW-DF2's also tested for a magnet, and the other methods have spin only where it found one. Free molecules and solids were relaxed in rev-vdW-DF2 too, in cells and meshes of their own, and each method has one cutoff for them and the slab. Atoms count as bonded within 1.22 times the sum of their covalent radii plus 0.1 Å, and hollows of different stacking aren't told apart. Wavenumbers are with the slab held still, so by the reduced mass the stretch of a bond to one of its atoms is too low, by up to about half where that atom is much the lighter.", "search": "The learned potential PET-MAD relaxed 112 starts, which were made by docking it at random sites. It then tried 96 changes to the lowest. Another learned potential relaxed 144 more starts. DFT relaxed 5 of the proposed structures.", "known_errors": ["Against 9 binding energies of H, O and small molecules on Ru, Rh and Ir, derived from measurements, the mean absolute error was 0.33 eV (29% of the mean size) in rev-vdW-DF2, 0.49 (43%) in r²SCAN+rVV10, 0.33 (29%) in optB88-vdW and 0.29 (25%) in RPBE. In rev-vdW-DF2, all of them were too strong. RPBE's error is mostly that of NH₃ and two alkanes, which it binds too weakly or not at all. In rev-vdW-DF2, 7 differences between them of over 0.2 eV (0.61 on average) were 25% off, and 100% had the right sign. So rev-vdW-DF2 missed our pass mark (0.2 eV and 25%, with differences under 50% off and 85% right in sign). Trends between faces are barely tested. No measured case had a halogen, a precursor or a large ligand, or was on Mo or a compound.", "A random 75 early fragments were searched again, about three times as hard and from another seed. In rev-vdW-DF2 that found a state over 0.1 eV lower (3% of a mean formation energy) in 6 of them, by at most 0.8 eV. The larger ones among them had had about 50 to 65 starts on PET-MAD, where later ones have 112."], "first_starts_that_became_something_else_on_PET-MAD": {"acac* + O*": 23, "cyclo[C(CH3)(O)CH(C(CH3)(O))O]*": 2, "cyclo[C(CH3)(CHC(CH3)(O))OO]*": 2, "CH3C(O)CHOC(CH3)O*": 2, "others": 3}, "formation_energy_eV": {"reaction": "5 CH4(g) + 3 H2O(g) → CH3C(O)2CHC(CH3)O* + 9.5 H2(g)", "rev-vdW-DF2": 4.21, "r²SCAN+rVV10": 4.48, "optB88-vdW": 4.1, "RPBE": 7.28, "range": "3.18 eV, 63% of their mean size (0.38 eV without RPBE)", "signs": "agree"}, "in_rev-vdW-DF2": {"bonded": "C to 1 Ir (×2); O to 2 Ir (×2); O to 1 Ir", "bonds_to_the_slab_Å": {"C5–Ir(s)": [2.18], "O6–Ir(s)": [2.13, 2.14], "C7–Ir(s)": [2.12], "O14–Ir(s)": [1.98], "O15–Ir(s)": [2.06, 2.14]}, "own_bonds_Å": {"C1–C5": 1.52, "C5–O6": 1.42, "C5–C7": 1.51, "C7–C9": 1.55, "C9–C10": 1.53, "C9–O14": 1.38, "C9–O15": 1.51}, "bader_charge_e": -1.35, "bader_charges_e": {"C1": 0.03, "C5": 0.37, "O6": -0.93, "C7": -0.11, "C9": 0.89, "C10": 0.03, "O14": -0.96, "O15": -0.87}, "work_function_eV": {"clean": 5.81, "with_it": 5.08}, "d_band_centre_of_the_bonded_atoms_when_clean_eV": -2.02, "largest_move_of_a_slab_atom_Å": 0.2, "wavenumbers_cm-1": "144 161 164 177 206 248 270 305 322 339 362 387 432 488 526 536 567 604 625 657 779 834 898 923 945 1006 1034 1054 1103 1115 1143 1199 1343 1350 1412 1421 1431 1442 2921 2929 2970 3001 3037 3050 3086", "poses_and_their_eV_above_it_on_the_structures_mesh": [["C to 1 Ir (×2); O to 2 Ir (×2); O to 1 Ir", 0.0], ["O to 2 Ir (×2); C to 1 Ir; O to 1 Ir", 0.13], ["O to 1 Ir (×2); C to 1 Ir; O to 2 Ir", 0.27], ["C to 1 Ir (×2); O to 1 Ir (×2); O to 2 Ir", 0.32], ["C to 1 Ir (×2); O to 2 Ir (×3)", 0.39]], "structure_Å": "C1 0.00 0.00 3.03; H2 0.52 0.21 3.98; H3 -0.66 0.85 2.80; H4 -0.62 -0.90 3.14; C5 1.02 -0.15 1.91; O6 1.46 1.16 1.58; C7 2.15 -1.16 2.00; H8 2.98 -0.84 2.65; C9 1.64 -2.57 2.36; C10 1.33 -2.84 3.83; H11 2.28 -2.84 4.39; H12 0.87 -3.83 3.91; H13 0.66 -2.09 4.26; O14 2.49 -3.58 1.98; O15 0.33 -2.66 1.60; Ir(s) 0.12 -1.09 0.16; Ir(s) 0.05 1.59 0.03; Ir(s) 2.91 1.52 0.06; Ir(s) 2.88 -1.19 0.01; Ir(s) 2.88 -3.92 0.07; Ir(s) 0.08 -4.01 0.06"}, "run_times": ["a search for a fragment's poses with the learned potential PET-MAD (95 atoms): 919 s on 16 vCPUs (AMD EPYC).", "relaxations with a learned potential, and not DFT (95 atoms): 30 s on one shared H100.", "rev-vdW-DF2 relaxation of a slab, 6 runs (80 to 95 atoms): 58 to 412 s each on 16 vCPUs (AMD EPYC, Intel Xeon).", "rev-vdW-DF2 single point on a slab, with a search for lower electronic states, 3 runs (80 to 95 atoms): 29 to 641 s each on 16 vCPUs (AMD EPYC).", "r²SCAN+rVV10 single point on a slab, with a search for lower electronic states, 2 runs (80 to 95 atoms): 193 to 233 s each on 16 vCPUs (AMD EPYC).", "optB88-vdW single point on a slab, with a search for lower electronic states, 2 runs (80 to 95 atoms): 49 to 107 s each on 16 vCPUs (AMD EPYC).", "RPBE single point on a slab, with a search for lower electronic states, 2 runs (80 to 95 atoms): 56 to 181 s each on 16 vCPUs (AMD EPYC, Intel Xeon).", "rev-vdW-DF2 force constants of an adsorbate by finite differences in the DFT code, 3 runs (95 atoms): 730 to 938 s each on 16 vCPUs (AMD EPYC, Intel Xeon)."]}